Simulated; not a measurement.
{"formula": "Y6MgSi2S14", "space_group": "P3", "property": "Bader charges", "method": {"name": "r²SCAN, with Bader's analysis of the density", "program": "our DFT code", "known_error": "In our tests on over 100 crystals, our DFT code's and VASP's mean charges of an element differed by 0.01 e in the median, and by about 0.3 e at most, in perchlorates, where our DFT code's match a calculation with all the electrons."}, "notes": ["A Bader charge is not an oxidation state: in a salt it's usually smaller, and in an alloy it also counts how the atoms share the space.", "Our own script averages the atoms' charges, and gives any maximum of the density on a bond between two like atoms of a non-metal or metalloid to those atoms.", "The remaining notes are on the crystal's structure and ground state.", "The gap in r²SCAN is typically 20 to 30% too narrow, by our tests."], "structure": {"cell": {"a": 9.882, "c": 5.663}, "sites": [["Y", "3d", 0.1291, 0.3574, 0], ["Y", "3d", 0.3589, 0.2297, 0.5063], ["Mg", "1a", 0, 0, 0.282], ["Si", "1b", "1/3", "2/3", 0.4109], ["Si", "1c", "2/3", "1/3", 0.9195], ["S", "1b", "1/3", "2/3", 0.7812], ["S", "1c", "2/3", "1/3", 0.2891], ["S", "3d", 0.0905, 0.2504, 0.5258], ["S", "3d", 0.107, 0.5846, 0.2632], ["S", "3d", 0.2502, 0.1575, 0.0425], ["S", "3d", 0.5222, 0.1073, 0.77]], "relaxed_in": "r²SCAN", "starting_structure": "a calculated one from the Materials Project"}, "values": {"mean_charges_e": {"Y": 2.06, "Mg": 1.69, "Si": 2.72, "S": -1.39}, "mean_basin_volumes_Å3": {"Y": 14.5, "Mg": 5.3, "Si": 5.3, "S": 26.9}}, "ground_state": {"method": "r²SCAN", "program": "our DFT code", "energy_above_hull_meV_per_atom": 0, "magnetic_order": "none"}, "run_times": {"this_property": ["Our DFT code, r²SCAN single point with Bader charges (23 atoms, 112 k-points): 14 s on 16 vCPUs (AMD EPYC)."]}}